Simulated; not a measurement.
{"formula": "Sr2PtRuO6", "space_group": "C2/m", "property": "orbital make-up of the electronic states", "method": {"name": "r²SCAN, with Löwdin's projections of the states", "program": "our DFT code", "known_error": "In our tests on 61 crystals, our DFT code and VASP agreed within 0.05 eV on a centre and 1 point on a share nine times in ten, but another choice of orbitals often changes a share by 10 to 60% of itself, and typically moves a centre by 0.1 eV, or by 0.3 for an early metal's d and 0.7 for a metal's p."}, "notes": ["Our DFT code projects the states on free atoms' orbitals, made orthogonal by Löwdin's method, and our own script averages over energy, so counts and shares are approximate.", "A shell's centre is the mean energy of the middle 80% of its filled states, over all its element's atoms, and its marks are the means around their 10% and 90% points. Its count includes its share of the bonds, so a formally empty shell has one too.", "What a shell has below the lowest energy that is counted, as in the 2s bands of N, O and F, is left out, so its count can be short.", "Energies are from the Fermi level, and states are counted down to −12 eV. A shell may have gaps between its marks, so its centre is a mean and needn't be a level. Weight in a distant band can pull a mark far out, and the centre too.", "Densities of states are of both spins, and are converged to about 5%, except beside narrow peaks and in dips. Those at the Fermi level are averaged over about 0.1 eV, so beside a steep edge they take in its tail.", "The rest of the states lies in shells that aren't named, such as most elements' outer s, or in no orbital, as between the atoms. Most metals' empty p shells aren't projected on, so their neighbours' counts and shares take in part of that weight.", "The empty d shell of Sr is projected on for the shares, and not for the counts.", "The d shell of Sr is wide enough to take in part of the neighbours' states, so its weight at the Fermi level can be too high.", "These states are calculated without spin–orbit coupling, which would split Pt 5d.", "The remaining notes are on the crystal's structure and ground state.", "Without a U, r²SCAN can turn an insulating oxide or halide with moments into a metal.", "The magnetic orders were compared without spin–orbit coupling, which is strong on Ru, and can change which is lowest.", "r²SCAN can give a metal moments that are too large, or that the real one lacks, and can choose the wrong order."], "values": {"filled_shells": {"Pt 5d": {"electrons_per_atom": 7.7, "centre_eV": -4.52, "lower_mark_eV": -7.4, "upper_mark_eV": -1.2}, "Ru 4d": {"electrons_per_atom": 5.8, "centre_eV": -4.25, "lower_mark_eV": -7.4, "upper_mark_eV": -0.7}, "O 2p": {"electrons_per_atom": 5.0, "centre_eV": -4.13, "lower_mark_eV": -7.1, "upper_mark_eV": -1.6}}, "states_at_the_fermi_level_per_eV_per_atom": 0.16, "mean_states_per_eV_per_atom_in_ranges_from_the_fermi_level": {"−1.5 to 0 eV": 0.41, "−0.3 to 0 eV": 0.23, "0 to 0.3 eV": 0.19, "0 to 1.5 eV": 0.33}, "shares_at_the_fermi_level_percent": {"Ru 4d": 47, "O 2p": 29, "Pt 5d": 16, "Sr 4d": 1, "the rest": 7}, "states_at_the_fermi_level_per_eV_per_atom_of_its_element": {"Sr 4d": 0.012, "Pt 5d": 0.27, "Ru 4d": 0.77, "O 2p": 0.078}}, "structure": {"cell": {"a": 9.693, "b": 5.537, "c": 5.686, "beta": 125.62}, "sites": [["Sr", "4i", 0.2511, 0, 0.7448], ["Pt", "2a", 0, 0, 0], ["Ru", "2d", 0, 0.5, 0.5], ["O", "4i", 0.2536, 0, 0.1728], ["O", "8j", 0.0467, 0.2505, 0.3035]], "relaxed_in": "r²SCAN", "starting_structure": "a calculated one from the Alexandria database"}, "ground_state": {"method": "r²SCAN", "program": "our DFT code", "energy_above_hull_meV_per_atom": 76, "magnetic_order": "antiferromagnetic"}, "notes_on_the_results": {"notes": ["Within 1.5 eV of the Fermi level the density of states, per eV and atom and averaged over about 0.1 eV, is highest (1.03) at −1.00 eV. It stays above half of that from −1.78 to −0.88 eV, which reaches beyond those 1.5 eV. Within 1.5 eV of the Fermi level it is lowest (0.011) at −0.65 eV."]}, "run_times": {"this_property": ["Our DFT code, r²SCAN single point with density of states, 2 runs (20 atoms, 256 k-points, 1,372-point k-mesh for the density of states, spin-polarised): 3.1 to 3.8 min each on 16 vCPUs (Intel Xeon).", "Of these, the runs added for the analysis of the shells (methods run: r²SCAN) used 60 vCPU-minutes.", "Of these, the runs added for the analysis of the Fermi level (methods run: r²SCAN) used 50 vCPU-minutes.", "A calculation may also rest on runs that weren't added for it."]}}